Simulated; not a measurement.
{"formula": "Rb4Mg3H10", "space_group": "Cmce", "property": "band gap under pressure", "method": {"name": "r²SCAN, from cells of slightly less and more volume with the shape and atoms relaxed, at 0 K", "program": "dft", "known_error": "In our tests of r²SCAN on nine mostly stiff crystals without moments, the gap's dE/d ln V was on average 1.0 eV from the measured one and its dE/dP 7 meV per GPa, though a soft crystal's error per GPa can be many times that."}, "notes": ["The remaining notes are on the crystal's structure and ground state.", "The gap in r²SCAN is typically 20 to 30% too narrow, by our tests."], "caution": "Some of these results are doubtful; see the notes after them.", "structure": {"cell": {"a": 6.004, "b": 14.091, "c": 13.393}, "sites": [["Rb", "8f", 0, 0.04, 0.3611], ["Rb", "8f", 0, 0.243, 0.1042], ["Mg", "4a", 0, 0, 0], ["Mg", "8f", 0, 0.1239, 0.844], ["H", "8e", 0.25, 0.3856, 0.25], ["H", "8f", 0, 0.0252, 0.1447], ["H", "8f", 0, 0.2426, 0.3554], ["H", "16g", 0.2135, 0.0988, 0.9616]], "relaxed_in": "r²SCAN", "starting_structure": "a calculated one from the Materials Project"}, "values": {"gap_slope_with_pressure_meV_per_GPa": 44.2, "gap_slope_with_log_volume_eV": -0.99, "least_direct_gap_slope_with_log_volume_eV": -1.18, "hydrostatic_bulk_modulus_GPa": 22.3}, "ground_state": {"method": "r²SCAN", "program": "dft", "energy_above_hull_meV_per_atom": 0, "band_gap_eV": 3.97, "magnetic_order": "none"}, "notes_on_the_results": {"notes": ["With 2% less and more volume (steps of 0.02 in ln V), and the shape and atoms relaxed, the pressure changes by +0.46 and −0.43 GPa, which is a bulk modulus of 22.3 GPa. Each 1% of volume changes a by 0.32%, b by 0.34% and c by 0.34%.", "The r²SCAN gap changes by +20 meV when squeezed and by −20 meV when stretched, so dE/d ln V is −0.99 eV and dE/dP is 44.2 meV per GPa.", "The least direct gap changes by +24 meV when squeezed and by −24 meV when stretched, so its dE/d ln V is −1.18 eV and its dE/dP is 53.1 meV per GPa.", "A slope of under 1 eV in the volume is within the method's error, so even its sign is unsure."]}, "run_times": {"this_property": ["r²SCAN relaxation in a fixed cell, 6 runs (34 atoms, 80 k-points): from 19 s (2 steps) to 30 s (4 steps) on 16 vCPUs (AMD EPYC), summing to 2.5 min.", "r²SCAN single point with band energies, 3 runs (34 atoms, 16 k-points, bands at 23 k-points): 9 to 15 s each on 16 vCPUs (AMD EPYC), summing to 33 s.", "Together these used 49 vCPU-minutes."]}}